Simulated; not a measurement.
{"property": "capture of carriers at a defect's level", "host": "wurtzite GaN", "formula": "GaN", "space_group": "P6_3mc", "defect": "As on a site of N next to an interstitial N", "symbol": "As_N–N_i", "level": "(+2/+1)", "method": "Every value is calculated by DFT, and not measured, in our plane-wave PAW DFT code. Each is under its method's name: the screened hybrid HSE06; DD-r²SCAN, which is r²SCAN with a share of 1/ε∞ = 0.184 of unscreened exact exchange; the middle-range hybrid HISS; or plain r²SCAN, whose gap is too narrow. The cell has 156 sites, on r²SCAN's lattice, with one mean-value k-point and smooth cutoffs centred on 480 eV (HSE06 and HISS) and 510 eV (DD-r²SCAN and r²SCAN). Each charge's start came from a search of many sites, shapes and spins in r²SCAN and HSE06, on an earlier build, or from further HSE06 relaxations that bettered it. HSE06 relaxed those starts. To find two states that a downhill path joins, one charge's structure is then given the other charge and relaxed. Each method relaxed both states at those spins, and followed each along the line through the minima, with closed shells kept unpolarised. Lower electronic states were searched for at both minima's structures, and not at the other points. The points take a looser SCF tolerance than the default, which moved a test's energy by under 0.2 meV. Where the carrier leaves its orbital on the defect, the difference of the two curves is extended as a straight line. Levels have Kumagai and Oba's correction (Phys. Rev. B 89, 195205), and count from that method's own band edges. The ions beyond the cell are added, as a second vibration that a point charge displaces, to the relaxation energies, Huang–Rhys factors, light, barriers and cross-sections. Cross-sections follow Alkauskas, Yan and Van de Walle (Phys. Rev. B 90, 075202), on each method's anharmonic curves. All take HSE06's electron–phonon coupling with the bands within 26 meV of the edge, uncorrected for the cell's charge, and a point charge's Sommerfeld factor at HSE06's harmonic mean mass. That analysis is by our own code. There is no spin–orbit coupling, dispersion term, vibrational entropy or narrowing of the gap by vibrations.", "lab_check": {"result": "This kind missed most of the marks that were set before it was compared with measurements. Only its levels passed. The figures are HSE06's, mostly for Si, Ge and GaN, and no gate oxide or silicon nitride was checked.", "levels": "Passed in HSE06 and DD-r²SCAN, and missed in the other two. 55 of 57 were found, and missed by 0.13 eV on average (10% of the gap), and by up to 0.67. DD-r²SCAN's missed by 0.13, HISS's by 0.18 and r²SCAN's by 0.28. Differences within a host missed by 0.14 eV, which is 90% of their mean size, though those over 0.2 eV had the right sign in 93% of pairs. The only three in oxides (Ga₂O₃ and ZnO) were all about 0.4 eV too shallow (34 to 71% of their depth). HSE06's gaps of GaN and AlN are 8% too narrow, and the other hybrids' 5 to 16% too wide. Oxides' gaps may be further off.", "relaxation_energies": "Missed. 20 were too large by 0.17 eV on average (53% of the measured mean), as an offset and not a factor, and the other hybrids' were larger still. In GaN about 0.07 eV of that comes from how the measured ones are defined. Changes within a host were good to 28%, and those over 0.1 eV had the right sign in 96% of pairs. Ten phonon energies were 37% too low, largely as they leave out the ions beyond the cell.", "light": "Missed. All 16 energies were too low, by 0.45 eV on average (17%; DD-r²SCAN's missed by 12% and HISS's by 11%) and by up to 1.3 in ZnO, though changes over 0.2 eV within a host all had the right sign. Ten widths in GaN were within 11% on average, but their order was unreliable.", "cross_sections": "Missed badly. 30 of 44 got a value. The 16 that release under three times their relaxation energy were off by a median factor of 10, and by up to 10⁵. The other 14 were off by a median factor of about 6,000, and by up to 10¹⁰ or more, nearly all too low, as were all 7 at attractive centres.", "barriers": "Missed. The cross-sections' own had a value for only 11, which missed by 0.02 eV on average, or as much as their size. Of the 16 classical barriers on the curves, 8 were under 0.1 eV, and the rest were 0.12 to 2.3 eV. So a high barrier or a small cross-section here doesn't show that the real capture is slow."}, "known_error": "A random sample, of 69 levels of 25 defects, was repeated in HSE06 in a cell about twice as large, at one k-point. In gaps over 2 eV the levels moved by 0.3% of the gap on average, the relaxation energies by 1.5% of their mean and the barriers by 5% of theirs. In narrower gaps those were 1.3%, 7% and 27%, the last mostly in a few cases. Cross-sections typically moved under twofold, but at worst by over 10⁵ (in Ge). By the later, fuller set of those repeats, about one in nine distances between the minima, and one in seven Huang–Rhys factors, moved by 10% or more. Searching 26 crossings in all coordinates changed their barriers by about 20% of their mean, and lowered 5 by over 0.1 eV. In a small cell, VASP's HSE06 repeated 172 sums of the two relaxation energies to 0.3% of their mean in the wider gaps, and to 0.5% in the narrower. In one more it ended in another electronic state, and was 55% higher. A barrier that rests on an extended curve is rough. Searching 61 defects again, with three times the random moves, found a lower state at 7 of their 183 stable charges (4%).", "definitions": "Q is the mass-weighted distance along the straight line from the higher charge's minimum (x = 0) to the lower's (x = 1). A charge's relaxation energy is its energy at the other's structure above its own minimum. Its phonon energy is from the cell's curvature along Q about that minimum, and its Huang–Rhys factor counts the phonons in its relaxation. A barrier on the curves is the least classical energy at which the two states meet, with the carrier at its band's edge. Tunnelling or a crossing off the line can make a real activation energy far lower, and a repulsive centre's field adds to it. Marcus's is (released − λ)²/4λ, for the mean relaxation energy λ, where the two are within twofold. A capture is inverted if it releases more than the final charge's relaxation energy. Light's energies are vertical ones, between the level and that band's edge. They're given where they lie in the gap and both charges keep the carrier on the defect, and don't show that it glows. A width is at half height, for a Gaussian. It takes one vibration along the line for all those in the cell, and so is narrower than they would give wherever soft and stiff ones both take part. A cross-section is for direct capture by many phonons alone, into one final structure, and is the coefficient over √(3kT/m), with the density-of-states mass. It leaves out capture through excited or hydrogen-like states, other vibrations, Auger capture and light, so a real one can be far larger. The carrier is taken to be in its band, though many oxides trap holes by themselves. A host's atom between the sites, with an empty site beside it, has sometimes just swung aside by about 1 Å, with its bonds whole. A small v is a vacancy.", "notes_with_values_in_HSE06_unless_they_name_another_method": ["Some of these results are doubtful; see the notes after them."], "band_gap_eV": {"HSE06": 3.21, "DD-r²SCAN": 3.69, "HISS": 4.06, "r²SCAN": 2.36}, "level_above_valence_band_eV": {"HSE06": 0.33, "DD-r²SCAN": 0.42, "HISS": 0.52, "r²SCAN": -0.16}, "distance_between_the_minima_u½Å": {"HSE06": 2.53, "DD-r²SCAN": 2.48, "HISS": 2.71, "r²SCAN": 2.1}, "longest_move_of_an_atom_Å": {"HSE06": 0.19, "DD-r²SCAN": 0.19, "HISS": 0.21, "r²SCAN": 0.15}, "part_of_each_relaxation_energy_from_ions_beyond_the_cell_eV": 0.14, "states": [{"charge": 2, "net_spin_μB": 1, "structure_in_HSE06": "One As lies on a 4-fold site of N, with 4 Ga at 2.23 to 2.29 Å. One N lies 0.60 Å from a 4-fold site of N, with 1 N at 1.17 Å and 2 Ga at 2.07 to 2.22 Å. Those two atoms are 3.27 Å apart. Of the host's other atoms, these have drawn apart: Ga–N from 1.95 to 2.82 Å and Ga–N from 1.95 to 2.82 Å.", "relaxation_is_a_rough_one_from_an_extended_curve_in": "HSE06, DD-r²SCAN and r²SCAN", "relaxation_energy_eV": {"HSE06": 0.86, "DD-r²SCAN": 0.86, "HISS": 1.04, "r²SCAN": 0.61}, "phonon_energy_meV": {"HSE06": 30, "DD-r²SCAN": 31, "HISS": 31, "r²SCAN": 30}, "Huang_Rhys_factor": {"HSE06": 25.0, "DD-r²SCAN": 25.0, "HISS": 30.0, "r²SCAN": 17.0}}, {"charge": 1, "net_spin_μB": 2, "structure_in_HSE06": "One As lies on a 4-fold site of N, with 4 Ga at 2.24 to 2.28 Å. One N lies 0.65 Å from a 4-fold site of N, with 1 N at 1.25 Å and 2 Ga at 1.92 to 1.94 Å. Those two atoms are 3.30 Å apart. Of the host's other atoms, these have drawn apart: N–Ga from 1.95 to 2.69 Å and N–Ga from 1.95 to 2.75 Å.", "relaxation_energy_eV": {"HSE06": 1.12, "DD-r²SCAN": 1.14, "HISS": 1.32, "r²SCAN": 0.86}, "phonon_energy_meV": {"HSE06": 38, "DD-r²SCAN": 39, "HISS": 39, "r²SCAN": 38}, "Huang_Rhys_factor": {"HSE06": 27.0, "DD-r²SCAN": 27.0, "HISS": 31.0, "r²SCAN": 20.0}}], "electron_capture": {"reaction": "As_N–N_i(+2) + e⁻ → As_N–N_i(+1)", "centre": "attractive", "energy_released_eV": {"HSE06": 2.89, "DD-r²SCAN": 3.27, "HISS": 3.54, "r²SCAN": 2.53}, "barrier_rests_on_an_extended_curve_in": "DD-r²SCAN and HISS", "Marcus's_barrier_eV": {"HSE06": 0.91, "DD-r²SCAN": 1.3, "HISS": 1.18, "r²SCAN": 1.1}, "emitted_light_eV": {"HSE06": 1.76, "DD-r²SCAN": 2.14, "HISS": 2.22, "r²SCAN": 1.67}, "its_width_at_0_K_eV": {"HSE06": 0.52, "DD-r²SCAN": 0.53, "HISS": 0.56, "r²SCAN": 0.49}, "doubts_on_the_cross_section": "An attractive centre often captures much faster through its hydrogen-like states.", "direct_multiphonon_cross_section_at_300_K_cm²": {"HSE06": 1.4e-22, "DD-r²SCAN": "under 1e-24", "HISS": "under 1e-24", "r²SCAN": 1.7e-22}, "in_HSE06": {"coupling_eV_per_u½Å": 0.0045, "coupling_taken_at": "As_N–N_i(+2)", "Sommerfeld_factor_at_300_K": 15.0, "coefficient_at_300_K_cm³_per_s": 3.5e-15, "cross_section_cm²": {"150 K": 3.4e-24, "450 K": 2.8e-21}, "its_activation_energy_near_300_K_eV": 0.18}}, "hole_capture": {"reaction": "As_N–N_i(+1) + h⁺ → As_N–N_i(+2)", "centre": "repulsive", "energy_released_eV": {"HSE06": 0.33, "DD-r²SCAN": 0.42, "HISS": 0.52, "r²SCAN": -0.16}, "barrier_rests_on_an_extended_curve_in": "DD-r²SCAN", "barrier_on_the_curves_eV": {"DD-r²SCAN": 0.07, "HISS": 0.08}, "Marcus's_barrier_eV": {"HSE06": 0.11, "DD-r²SCAN": 0.09, "HISS": 0.09, "r²SCAN": 0.27}, "absorbed_light_that_frees_the_carrier_eV": {"HSE06": 1.45, "DD-r²SCAN": 1.55, "HISS": 1.84, "r²SCAN": 0.69}, "direct_multiphonon_cross_section_at_300_K_cm²": {"HSE06": 1.2e-18, "DD-r²SCAN": 3.7e-18, "HISS": 2.7e-18, "r²SCAN": 4.5e-22}, "its_range_among_the_hybrids_in_decades": 0.5, "in_HSE06": {"coupling_eV_per_u½Å": 0.023, "coupling_taken_at": "As_N–N_i(+2)", "Sommerfeld_factor_at_300_K": 0.0056, "coefficient_at_300_K_cm³_per_s": 1.2e-11, "cross_section_cm²": {"150 K": 6e-20, "450 K": 4.9e-18}, "its_activation_energy_near_300_K_eV": 0.1}}, "agreement_between_methods": {"the_level_lies": {"in the gap's lower half": "HSE06, DD-r²SCAN and HISS", "outside the gap": "r²SCAN"}, "the_lower_barrier_on_the_curves_is": {"the hole's": "HSE06, DD-r²SCAN, HISS and r²SCAN"}, "the_electron's_capture_is": {"inverted": "HSE06, DD-r²SCAN, HISS and r²SCAN"}, "the_hole's_capture_is": {"not inverted": "HSE06, DD-r²SCAN, HISS and r²SCAN"}, "range_of_λ_among_the_hybrids_as_percent_of_its_mean": 18}, "atoms_in_HSE06": {"orbital_that_takes_the_carrier": "By Löwdin's projections at x = 0.5 and one k-point, which can make like atoms differ, it has 41% on N2 (mostly p) and 27% on N1 (mostly p), and 4% on the half of the atoms that is furthest from the defect.", "bonds_and_near_distances_that_change_most_Å_from_+2_to_+1": ["N1–Ga2 2.218 → 1.974", "N1–Ga1 2.075 → 1.964", "Ga3–N2 2.036 → 1.936", "N2–Ga7 2.013 → 1.916", "N1–N2 1.168 → 1.251", "Ga2–N3 1.882 → 1.913"], "columns": "atom | place at x = 0, in Å from the defect's middle | move to x = 1, in Å | moments at x = 0 and 1, in μB | Bader charges likewise", "nearest_atoms": ["N1 | -0.62 -1.51 -0.14 | 0.07 0.14 -0.05 | 0.45 0.74 | -0.37 -0.65", "As1 | 0.62 1.51 0.14 | -0.02 0.02 0.01 | 0.01 0.01 | -1.01 -1.02", "N2 | -1.49 -1.00 0.46 | -0.02 0.03 0.06 | 0.28 0.70 | -0.47 -0.70", "Ga1 | 1.01 -2.23 0.93 | -0.12 0.04 -0.07 | 0.03 0.07 | 1.68 1.70", "Ga2 | -0.95 -1.18 -2.30 | 0.04 0.01 0.18 | 0.02 0.07 | 1.68 1.71", "Ga3 | -1.29 0.92 1.12 | -0.03 -0.05 -0.04 | 0.05 0.07 | 1.44 1.48", "Ga4 | 2.49 0.54 0.96 | -0.02 -0.01 -0.02 | 0.00 0.00 | 1.52 1.51", "Ga5 | 0.62 1.61 -2.13 | 0.00 0.00 0.01 | 0.00 0.00 | 1.54 1.53", "Ga6 | 0.62 3.67 0.91 | 0.00 0.01 0.00 | 0.00 0.00 | 1.50 1.49", "Ga7 | -2.99 -2.25 0.95 | 0.09 0.04 0.01 | 0.04 0.06 | 1.68 1.70", "N3 | -2.60 -2.08 -2.45 | 0.03 0.01 0.01 | 0.01 0.01 | -1.67 -1.68", "N4 | -1.03 0.69 -2.55 | 0.00 0.00 0.00 | 0.00 0.01 | -1.67 -1.68", "N5 | 2.27 0.66 2.87 | -0.01 0.00 -0.01 | 0.00 0.00 | -1.67 -1.68"]}, "curves_in_HSE06": {"columns": "x | Q in u½Å | the cell's energy in eV above its own minimum, of As_N–N_i(+2) | of As_N–N_i(+1). Brackets mark a point that the curve leaves out, as one charge's electrons are changing their state there or before it, and a dash one that wasn't obtained.", "points": ["-2.12 | -5.36 | 2.557 | –", "-1.49 | -3.77 | 1.369 | (4.423)", "-0.94 | -2.39 | 0.583 | 3.241", "-0.45 | -1.13 | 0.135 | 1.931", "0.00 | 0.00 | 0.000 | 0.981", "0.25 | 0.63 | 0.044 | 0.569", "0.50 | 1.27 | 0.176 | 0.261", "0.75 | 1.90 | 0.393 | 0.067", "1.00 | 2.53 | (0.567) | 0.000", "1.36 | 3.45 | (0.739) | 0.152", "1.72 | 4.35 | (1.214) | 0.613", "2.07 | 5.25 | (2.036) | 1.409", "2.44 | 6.18 | (3.287) | 2.605"]}, "host_crystal": {"primitive_cell_Å": ["3.1839 0.0000 0.0000", "-1.5920 2.7574 0.0000", "0.0000 0.0000 5.1846"], "supercell_matrix": [[3, -1, 1], [-2, -3, 2], [1, -2, -2]], "nearest_image_Å": 12.6, "means_over_directions_in_r²SCAN": {"optical_permittivity": 5.43, "static_permittivity": 9.95, "mean_longitudinal_optical_phonon_meV": 91}, "masses_of_one_band_and_valley_in_HSE06": {"electron": {"density_of_states": 0.2, "harmonic_mean": 0.2}, "hole": {"density_of_states": 1.4, "harmonic_mean": 0.51}}}, "notes_on_the_results": {"notes_with_values_in_HSE06_unless_they_name_another_method": ["This As_N–N_i(+2) lies 0.40 eV above the lowest that was found at that charge, and so is metastable. The level between the two charges' lowest states is at 0.73 eV from the valence band's edge.", "As_N–N_i(+2) is never the lowest charge if another defect of the same atoms counts at +3 (a negative U), by at least 0.34 eV: +3 and +1 are equal at 1.07 eV from the valence band's edge.", "In r²SCAN the level lies outside the gap, so one of the two charges would give up its carrier to a band."]}, "run_times": ["HSE06 relaxation and search for lower electronic states in our DFT code, 4 runs (157 atoms): 22 to 35 s each on one H100.", "HSE06 in our DFT code: both charges' relaxations, the points of both curves, and the searches for lower electronic states (157 atoms): 266 s on one H100.", "HSE06 relaxation of the perfect supercell, and band edges in the primitive cell, in our DFT code (156 atoms): 19 s on one H200.", "HSE06 electron–phonon couplings with the band edges in our DFT code (157 atoms): 165 s on one H100.", "DD-r²SCAN in our DFT code: both charges' relaxations, the points of both curves, and the searches for lower electronic states (157 atoms): 286 s on one H100.", "DD-r²SCAN relaxation of the perfect supercell, and band edges in the primitive cell, in our DFT code (156 atoms): 17 s on one H200.", "HISS in our DFT code: both charges' relaxations, the points of both curves, and the searches for lower electronic states (157 atoms): 270 s on one H100.", "HISS relaxation of the perfect supercell, and band edges in the primitive cell, in our DFT code (156 atoms): 28 s on one H200.", "r²SCAN in our DFT code: both charges' relaxations, the points of both curves, and the searches for lower electronic states (157 atoms): 1,580 s on 32 vCPUs (AMD EPYC 9755).", "r²SCAN relaxation of the perfect supercell, and band edges in the primitive cell, in our DFT code (156 atoms): 12 s on one H200."]}